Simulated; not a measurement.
{"material": "amorphous Al₀.₆Ga₀.₄O₁.₅ on monolayer MoS₂", "family": "amorphous insulators on monolayer channels", "design": {"channel": "MoS2", "host": "Al", "guest": "Ga", "share": 0.4, "nitrogen": 0}, "what": "one periodic stack of amorphous Al₀.₆Ga₀.₄O₁.₅ and monolayer MoS₂, with two interfaces", "formula": "Al32Ga22Mo12H8O85S24", "method": "A stack is periodic, with one perfect trigonal prismatic sheet of 12 formula units between the two faces of a film of the insulator. The film was melted and quenched alone by the learned potential PET-MAD, with every mass set to 25 u, and four hydrogens on each face, which extra anions balance (two H₂O in an oxide). Restraints kept it within 21 Å, the anions apart, and each hydrogen on an anion near its face. That potential, with D3's dispersion, laid the sheet on the film and set the stack's height. Then r²SCAN+rVV10 relaxed its atoms for up to about eight steps at Γ, and r²SCAN at one other k-point lined up the sheet and the film's middle by the potentials at their atoms. The insulator's edges are medians over 6 cells of the glass alone, which PET-MAD quenched and r²SCAN relaxed. They are from PBE0 with 1/ε∞ of exact exchange, in one snapshot of PET-MAD's zero-point and 300 K vibrations. The sheet is cut from the 2H crystal, as r²SCAN+rVV10 relaxes that. Its edges are the free sheet's in HSE06, each moved as spin–orbit coupling moves r²SCAN's. The code is our DFT code, but for the crystal, the spin–orbit shifts and the glass's ε∞, which are VASP's.", "check_against_measurements": {"summary": "This method failed its check, against 20 barriers for holes by photoemission on MoS₂ and WS₂ of one or more layers. A change of insulator was 1.31 eV off (root mean square), where 0.5 was allowed and predicting no change gives 1.28. The values were 1.0 eV off, and the worst, one each of TiO₂ and ZnO, 2.5 eV. Three changes of channel on silica were 0.95 eV off, against 0.57. Six conduction edges by internal photoemission were from 0.4 eV too low to 1.4 eV too high. These figures are from before hydrogen was tethered to the anions in the melt. The channel's gap, which the barrier for electrons subtracts, is unchecked, as are the density, the permittivity and the bonds.", "properties": {}}, "caveats": ["The barriers rest on the dipoles of the film's faces, which the potential and the assumed amount of hydrogen set, and the standard errors leave that out. The potential feels no long-range field, and nothing keeps a film unpolarised. So a stack's barriers are for the film's middle, between faces whose own can differ by 2 eV. An insulator that is grown on a sheet may meet it quite differently, and its screening of the sheet's gap isn't included.", "A stack has a gap if r²SCAN gives it over 0.3 eV at its one k-point. The others are averaged in, and the mean is unsound if they are the majority.", "By our own rule, a cell is partly crystallised if its cations' strongest Bragg peak is over half a perfect crystal's. Glassy ones have 0.15 to 0.4 of it, and some lie between.", "The hybrid's gaps of these glasses can miss those of real films by about 2 eV either way. Silica's is 9.9 eV against a measured 8.9 (Afanas'ev and Stesmans, 2000).", "The quick quench leaves defects in some films, such as molecules of water, or silicon with under four anions."], "against_photoemission": "This very pair wasn't compared. In the check's Al₂O₃ on monolayer MoS₂, the insulator's conduction edge over the channel's valence edge is 0.31 eV above one group's measured value, and the barrier for holes is 0.61 eV below one group's measured value. In the check's Al₂O₃ on multilayer MoS₂, the barrier for holes is within 0.1 eV of the median of 2 series of measurements (whose values span 0.0 eV). In the check's Al₀.₇₁Hf₀.₂₉O₁.₆₅ on multilayer MoS₂, the barrier for holes is 0.25 eV below one group's measured value. This design may miss by another amount.", "this_stack": {"electron_barrier_ev": 0.405, "hole_barrier_ev": 3.589, "r2scan_gap_at_one_k_point_ev": 2.13}, "mean_of_all_stacks": {"electron_barrier_ev": 1.275, "hole_barrier_ev": 2.723, "percent_with_a_gap": 100.0}, "partly_crystallised": false, "strongest_bragg_peak_of_the_cations": 0.225, "closest_pair_across_without_hydrogen": {"atoms": "S–O", "angstrom": 2.94}, "hydrogens_on_no_anion": 0, "oxygens_with_two_or_more_hydrogens": 1, "quench_ps": 15.0, "structure_from_learned_potential": {"lattice_angstrom": [[11.0, 0.0, 0.0], [-5.5, 9.526, 0.0], [0.0, 0.0, 24.639]], "sites_fractional": [["Mo", 0.1834, 0.6892, 0.0599], ["S", 0.8509, 0.3564, 0.9971], ["S", 0.8513, 0.3568, 0.1235], ["Mo", 0.3521, 0.0247, 0.0602], ["S", 0.0174, 0.69, 0.9969], ["S", 0.0176, 0.6896, 0.1232], ["Mo", 0.1849, 0.1907, 0.0604], ["S", 0.8513, 0.8571, 0.9966], ["S", 0.8497, 0.8562, 0.1224], ["Mo", 0.3498, 0.5232, 0.0596], ["S", 0.0179, 0.1899, 0.9971], ["S", 0.0168, 0.1895, 0.1231], ["Mo", 0.5163, 0.8573, 0.0591], ["S", 0.1828, 0.5228, 0.9967], ["S", 0.1839, 0.5234, 0.1233], ["Mo", 0.5171, 0.3567, 0.0601], ["S", 0.1861, 0.0253, 0.9978], ["S", 0.1857, 0.0249, 0.1231], ["Mo", 0.6831, 0.6905, 0.059], ["S", 0.3508, 0.3562, 0.997], ["S", 0.3511, 0.3579, 0.1232], ["Mo", 0.8501, 0.0231, 0.0597], ["S", 0.5161, 0.6901, 0.9961], ["S", 0.5169, 0.6922, 0.1219], ["Mo", 0.6839, 0.1906, 0.0602], ["S", 0.3492, 0.8568, 0.9965], ["S", 0.3502, 0.8566, 0.1228], ["Mo", 0.851, 0.5231, 0.0602], ["S", 0.5181, 0.1909, 0.997], ["S", 0.5182, 0.1916, 0.1237], ["Mo", 0.0182, 0.857, 0.06], ["S", 0.684, 0.5228, 0.9967], ["S", 0.6833, 0.525, 0.1225], ["Mo", 0.0174, 0.3565, 0.0602], ["S", 0.6838, 0.0243, 0.9967], ["S", 0.6828, 0.0233, 0.1225], ["Al", 0.4939, 0.2033, 0.678], ["Al", 0.0577, 0.878, 0.828], ["Ga", 0.375, 0.1916, 0.5578], ["O", 0.6246, 0.7261, 0.3429], ["O", 0.3199, 0.458, 0.4385], ["Ga", 0.2144, 0.4952, 0.7667], ["Ga", 0.6599, 0.0514, 0.7383], ["O", 0.2911, 0.3033, 0.5703], ["O", 0.6132, 0.3734, 0.7229], ["Al", 0.1396, 0.0661, 0.3963], ["Al", 0.9906, 0.7344, 0.3717], ["O", 0.6293, 0.6758, 0.4523], ["O", 0.3328, 0.2204, 0.4775], ["O", 0.0467, 0.6553, 0.4223], ["Ga", 0.1002, 0.201, 0.5777], ["Ga", 0.2493, 0.7252, 0.4272], ["O", 0.2919, 0.8226, 0.5749], ["O", 0.7893, 0.3052, 0.5503], ["O", 0.4007, 0.733, 0.275], ["O", 0.5558, 0.9604, 0.3462], ["O", 0.9973, 0.7034, 0.3023], ["O", 0.5628, 0.0796, 0.529], ["O", 0.5987, 0.487, 0.3282], ["O", 0.2351, 0.8532, 0.6791], ["Ga", 0.9528, 0.5569, 0.7914], ["Al", 0.6188, 0.7591, 0.6866], ["Ga", 0.9085, 0.3978, 0.3844], ["O", 0.0399, 0.9552, 0.4545], ["Ga", 0.1955, 0.1832, 0.7629], ["O", 0.7771, 0.5663, 0.6234], ["Al", 0.6364, 0.1394, 0.3632], ["O", 0.0319, 0.8039, 0.6204], ["O", 0.0085, 0.1354, 0.759], ["O", 0.0391, 0.5087, 0.5225], ["Al", 0.8617, 0.951, 0.7615], ["O", 0.6483, 0.2617, 0.6338], ["Ga", 0.4602, 0.2466, 0.4233], ["O", 0.3701, 0.9125, 0.7892], ["Al", 0.6674, 0.8315, 0.5654], ["Al", 0.1119, 0.4453, 0.6388], ["O", 0.8353, 0.7032, 0.4057], ["O", 0.4977, 0.0658, 0.7169], ["O", 0.0824, 0.514, 0.2562], ["Al", 0.2874, 0.3527, 0.4977], ["O", 0.2916, 0.6021, 0.8392], ["O", 0.5622, 0.2027, 0.3176], ["O", 0.917, 0.8462, 0.7888], ["Al", 0.1955, 0.6334, 0.5615], ["Al", 0.7145, 0.406, 0.5836], ["O", 0.2912, 0.447, 0.3218], ["O", 0.0292, 0.4368, 0.7917], ["O", 0.5803, 0.171, 0.4275], ["O", 0.8195, 0.434, 0.3315], ["O", 0.5307, 0.8533, 0.7007], ["Ga", 0.4361, 0.4404, 0.2882], ["O", 0.5442, 0.8161, 0.5184], ["O", 0.077, 0.1904, 0.396], ["O", 0.9336, 0.6131, 0.7186], ["Al", 0.3745, 0.1455, 0.2993], ["Al", 0.147, 0.9065, 0.4937], ["Al", 0.942, 0.5703, 0.4839], ["O", 0.5169, 0.5804, 0.2347], ["O", 0.2886, 0.6632, 0.4959], ["O", 0.0935, 0.4524, 0.3755], ["Al", 0.4486, 0.653, 0.4752], ["O", 0.7595, 0.236, 0.77], ["O", 0.3065, 0.3866, 0.7697], ["Ga", 0.2559, 0.7378, 0.814], ["O", 0.086, 0.7271, 0.8226], ["O", 0.7794, 0.4867, 0.8146], ["O", 0.4582, 0.3019, 0.2591], ["O", 0.1012, 0.2769, 0.507], ["O", 0.2931, 0.8988, 0.463], ["Ga", 0.9381, 0.2709, 0.745], ["O", 0.8004, 0.8883, 0.6911], ["O", 0.5768, 0.7005, 0.6165], ["Al", 0.8628, 0.039, 0.6493], ["O", 0.0833, 0.9169, 0.3561], ["O", 0.5837, 0.4357, 0.4286], ["O", 0.0454, 0.8935, 0.897], ["Ga", 0.9303, 0.5313, 0.2671], ["O", 0.0176, 0.7423, 0.5173], ["Al", 0.2285, 0.9286, 0.6122], ["Al", 0.8335, 0.8242, 0.458], ["O", 0.3225, 0.1661, 0.3707], ["O", 0.7921, 0.9455, 0.4216], ["Ga", 0.6077, 0.5038, 0.498], ["O", 0.72, 0.9636, 0.7853], ["O", 0.4438, 0.7552, 0.4196], ["O", 0.807, 0.8082, 0.5359], ["O", 0.8187, 0.1453, 0.6879], ["Al", 0.3747, 0.8559, 0.7174], ["O", 0.2598, 0.6724, 0.7403], ["Ga", 0.6754, 0.1354, 0.5926], ["O", 0.2705, 0.5378, 0.5994], ["Al", 0.8919, 0.7155, 0.5716], ["Ga", 0.5776, 0.7518, 0.2714], ["O", 0.8475, 0.183, 0.4806], ["O", 0.7615, 0.4623, 0.2342], ["O", 0.4558, 0.5259, 0.5264], ["O", 0.2482, 0.7325, 0.3515], ["O", 0.1068, 0.3845, 0.703], ["O", 0.7868, 0.5506, 0.5258], ["O", 0.196, 0.1048, 0.2774], ["O", 0.7324, 0.001, 0.5968], ["O", 0.5645, 0.7363, 0.8438], ["O", 0.0788, 0.5825, 0.6259], ["Al", 0.6511, 0.598, 0.386], ["O", 0.6203, 0.6175, 0.7228], ["Al", 0.8978, 0.1313, 0.4204], ["Al", 0.3817, 0.0823, 0.7818], ["O", 0.0258, 0.8759, 0.2168], ["O", 0.726, 0.9058, 0.2464], ["Ga", 0.4596, 0.4209, 0.7244], ["O", 0.3773, 0.1056, 0.6238], ["O", 0.4407, 0.4222, 0.6521], ["O", 0.3189, 0.9629, 0.2862], ["O", 0.3545, 0.1958, 0.7259], ["O", 0.5105, 0.2106, 0.8199], ["Ga", 0.1153, 0.8994, 0.2806], ["O", 0.0145, 0.0581, 0.6215], ["Al", 0.1995, 0.3784, 0.3853], ["Ga", 0.421, 0.8913, 0.5171], ["O", 0.816, 0.1944, 0.3745], ["O", 0.5567, 0.3408, 0.5439], ["Al", 0.6669, 0.3217, 0.7906], ["Al", 0.6527, 0.3806, 0.2905], ["Al", 0.3876, 0.8625, 0.3128], ["Ga", 0.613, 0.8519, 0.3876], ["O", 0.0037, 0.299, 0.5974], ["Ga", 0.7488, 0.5603, 0.6995], ["Al", 0.0647, 0.7026, 0.6686], ["O", 0.8307, 0.4016, 0.4506], ["Al", 0.7055, 0.225, 0.4833], ["Al", 0.4221, 0.518, 0.6008], ["O", 0.2115, 0.013, 0.5502], ["Ga", 0.217, 0.575, 0.3063], ["O", 0.2048, 0.0403, 0.802], ["Al", 0.967, 0.3243, 0.5276], ["H", 0.7098, 0.9399, 0.2126], ["H", 0.1828, 0.1292, 0.2412], ["H", 0.5887, 0.5684, 0.2165], ["H", 0.9368, 0.7903, 0.2185], ["H", 0.044, 0.9756, 0.9089], ["H", 0.3969, 0.6453, 0.842], ["H", 0.6226, 0.6938, 0.8435], ["H", 0.619, 0.8259, 0.8231]]}, "structure_after_r2scan": {"lattice_angstrom": [[11.0, 0.0, 0.0], [-5.5, 9.526, 0.0], [0.0, 0.0, 24.639]], "sites_fractional": [["Mo", 0.2007, 0.726, 0.0605], ["S", 0.8675, 0.3934, 0.9971], ["S", 0.8687, 0.3935, 0.1241], ["Mo", 0.3684, 0.0607, 0.0608], ["S", 0.0336, 0.7253, 0.9973], ["S", 0.0343, 0.7251, 0.1237], ["Mo", 0.2009, 0.2271, 0.061], ["S", 0.8684, 0.8938, 0.9966], ["S", 0.8664, 0.8927, 0.123], ["Mo", 0.3674, 0.5602, 0.0603], ["S", 0.0348, 0.2268, 0.9971], ["S", 0.0335, 0.2264, 0.1241], ["Mo", 0.534, 0.8939, 0.0599], ["S", 0.2008, 0.5599, 0.9968], ["S", 0.2012, 0.5598, 0.124], ["Mo", 0.5339, 0.3932, 0.0609], ["S", 0.202, 0.0614, 0.9983], ["S", 0.2009, 0.0597, 0.1241], ["Mo", 0.7005, 0.7272, 0.0595], ["S", 0.3675, 0.393, 0.9973], ["S", 0.367, 0.3936, 0.1242], ["Mo", 0.8675, 0.0599, 0.0602], ["S", 0.5333, 0.7268, 0.9964], ["S", 0.5346, 0.7284, 0.1231], ["Mo", 0.7013, 0.2273, 0.0608], ["S", 0.3667, 0.8937, 0.9969], ["S", 0.3677, 0.8931, 0.1239], ["Mo", 0.8675, 0.5593, 0.0607], ["S", 0.5347, 0.2272, 0.9974], ["S", 0.5349, 0.2271, 0.1245], ["Mo", 0.034, 0.8925, 0.0606], ["S", 0.7005, 0.559, 0.9971], ["S", 0.7005, 0.5617, 0.1237], ["Mo", 0.0344, 0.3934, 0.0604], ["S", 0.7011, 0.061, 0.9969], ["S", 0.7007, 0.0595, 0.1237], ["Al", 0.4899, 0.1925, 0.6776], ["Al", 0.0539, 0.8674, 0.8276], ["Ga", 0.3702, 0.1819, 0.5574], ["O", 0.6194, 0.7181, 0.3426], ["O", 0.3165, 0.4485, 0.4383], ["Ga", 0.2085, 0.4832, 0.7665], ["Ga", 0.6543, 0.0403, 0.7384], ["O", 0.2867, 0.294, 0.5703], ["O", 0.6083, 0.3626, 0.7222], ["Al", 0.1345, 0.0571, 0.3955], ["Al", 0.9855, 0.7238, 0.3709], ["O", 0.6247, 0.6665, 0.4522], ["O", 0.331, 0.2124, 0.4782], ["O", 0.0404, 0.6445, 0.4219], ["Ga", 0.0956, 0.1908, 0.5774], ["Ga", 0.2436, 0.714, 0.4268], ["O", 0.2873, 0.8131, 0.5746], ["O", 0.7848, 0.2954, 0.5503], ["O", 0.396, 0.7258, 0.2754], ["O", 0.5493, 0.9531, 0.347], ["O", 0.9931, 0.6955, 0.3012], ["O", 0.5586, 0.0705, 0.5289], ["O", 0.5948, 0.4801, 0.3279], ["O", 0.2305, 0.8435, 0.6789], ["Ga", 0.9474, 0.5454, 0.7915], ["Al", 0.6141, 0.748, 0.6862], ["Ga", 0.9058, 0.391, 0.3842], ["O", 0.0353, 0.9475, 0.4545], ["Ga", 0.1899, 0.1716, 0.7612], ["O", 0.7727, 0.5562, 0.6235], ["Al", 0.6332, 0.1329, 0.3626], ["O", 0.0273, 0.7935, 0.6202], ["O", 0.0026, 0.1241, 0.7584], ["O", 0.0343, 0.4997, 0.5229], ["Al", 0.8564, 0.9393, 0.7619], ["O", 0.6444, 0.2515, 0.6338], ["Ga", 0.4569, 0.2381, 0.4232], ["O", 0.3654, 0.9007, 0.7887], ["Al", 0.6627, 0.8219, 0.5648], ["Al", 0.107, 0.4351, 0.6387], ["O", 0.8313, 0.6957, 0.4052], ["O", 0.4925, 0.0547, 0.7166], ["O", 0.0768, 0.5031, 0.2575], ["Al", 0.2837, 0.3432, 0.4975], ["O", 0.2845, 0.5889, 0.8386], ["O", 0.5569, 0.1961, 0.3181], ["O", 0.9106, 0.8345, 0.7898], ["Al", 0.1913, 0.6241, 0.5613], ["Al", 0.7103, 0.3964, 0.5836], ["O", 0.289, 0.4413, 0.3216], ["O", 0.0231, 0.4249, 0.7912], ["O", 0.5771, 0.1626, 0.4275], ["O", 0.8151, 0.4266, 0.3319], ["O", 0.5247, 0.8408, 0.7001], ["Ga", 0.4343, 0.4366, 0.287], ["O", 0.5392, 0.8068, 0.518], ["O", 0.0725, 0.1818, 0.3956], ["O", 0.9289, 0.6024, 0.7185], ["Al", 0.3693, 0.1398, 0.2992], ["Al", 0.1422, 0.8977, 0.4932], ["Al", 0.9377, 0.5612, 0.4837], ["O", 0.5183, 0.5792, 0.2345], ["O", 0.2838, 0.653, 0.4957], ["O", 0.0912, 0.4451, 0.377], ["Al", 0.4434, 0.6428, 0.4747], ["O", 0.7537, 0.2248, 0.7701], ["O", 0.2999, 0.3742, 0.7693], ["Ga", 0.2509, 0.7263, 0.8137], ["O", 0.0808, 0.7155, 0.8213], ["O", 0.7733, 0.4764, 0.8136], ["O", 0.4537, 0.2956, 0.2589], ["O", 0.0977, 0.2689, 0.507], ["O", 0.2876, 0.8884, 0.4629], ["Ga", 0.9322, 0.2597, 0.7448], ["O", 0.7954, 0.8782, 0.691], ["O", 0.5731, 0.6904, 0.6159], ["Al", 0.8586, 0.0296, 0.6494], ["O", 0.0807, 0.9067, 0.3569], ["O", 0.5796, 0.4273, 0.4284], ["O", 0.0575, 0.8906, 0.8963], ["Ga", 0.925, 0.5219, 0.2669], ["O", 0.0137, 0.7334, 0.5169], ["Al", 0.224, 0.919, 0.6118], ["Al", 0.829, 0.816, 0.4575], ["O", 0.318, 0.158, 0.3713], ["O", 0.7862, 0.9369, 0.4218], ["Ga", 0.6039, 0.4951, 0.4978], ["O", 0.714, 0.9516, 0.7849], ["O", 0.4381, 0.7442, 0.419], ["O", 0.803, 0.7994, 0.5356], ["O", 0.8128, 0.135, 0.6876], ["Al", 0.3692, 0.8439, 0.717], ["O", 0.2538, 0.6605, 0.7399], ["Ga", 0.6716, 0.1259, 0.5922], ["O", 0.2656, 0.528, 0.5991], ["Al", 0.8879, 0.7061, 0.5711], ["Ga", 0.5748, 0.7487, 0.271], ["O", 0.8439, 0.1744, 0.4804], ["O", 0.7565, 0.4531, 0.2342], ["O", 0.4508, 0.5162, 0.5261], ["O", 0.2431, 0.7255, 0.3512], ["O", 0.1018, 0.3731, 0.7027], ["O", 0.7828, 0.5413, 0.5257], ["O", 0.1904, 0.1007, 0.2801], ["O", 0.7285, 0.9912, 0.5965], ["O", 0.5566, 0.7154, 0.8405], ["O", 0.0747, 0.5728, 0.6262], ["Al", 0.6467, 0.5904, 0.3855], ["O", 0.6158, 0.6069, 0.7227], ["Al", 0.8933, 0.1227, 0.4199], ["Al", 0.3758, 0.0699, 0.7807], ["O", 0.0177, 0.8818, 0.2193], ["O", 0.7194, 0.9128, 0.252], ["Ga", 0.4547, 0.4098, 0.7246], ["O", 0.3733, 0.0961, 0.6234], ["O", 0.4333, 0.4135, 0.6526], ["O", 0.3135, 0.9571, 0.2864], ["O", 0.3502, 0.1864, 0.7246], ["O", 0.5036, 0.2001, 0.8184], ["Ga", 0.1101, 0.8931, 0.2808], ["O", 0.012, 0.0507, 0.6228], ["Al", 0.1965, 0.3701, 0.3847], ["Ga", 0.4161, 0.8818, 0.5166], ["O", 0.8123, 0.1867, 0.3743], ["O", 0.5525, 0.3328, 0.5444], ["Al", 0.6612, 0.3107, 0.7903], ["Al", 0.6475, 0.3728, 0.2902], ["Al", 0.3824, 0.8563, 0.3125], ["Ga", 0.6074, 0.8439, 0.3871], ["O", 0.9988, 0.2888, 0.5973], ["Ga", 0.7443, 0.5496, 0.6997], ["Al", 0.0599, 0.6928, 0.6686], ["O", 0.8267, 0.3927, 0.4508], ["Al", 0.7023, 0.2168, 0.483], ["Al", 0.4168, 0.5076, 0.6003], ["O", 0.2058, 0.0033, 0.5501], ["Ga", 0.2147, 0.5689, 0.3061], ["O", 0.1985, 0.0276, 0.799], ["Al", 0.9629, 0.3154, 0.5275], ["H", 0.7182, 0.9434, 0.2154], ["H", 0.1704, 0.1254, 0.245], ["H", 0.5888, 0.5678, 0.2146], ["H", 0.9331, 0.7919, 0.217], ["H", 0.1, 0.9847, 0.9102], ["H", 0.3888, 0.6289, 0.8424], ["H", 0.6169, 0.6755, 0.8433], ["H", 0.6127, 0.8073, 0.8218]]}, "definitions": "The barrier for holes is the channel's valence edge less the insulator's, and that for electrons is the insulator's conduction edge less the channel's. By our own rule, the glass's valence edge passes over one filled level for every 20 anions, which in oxides usually puts it 0.2 to 0.7 eV under the highest, and with nitrogen can put it further. Its conduction edge passes over up to as many empty levels that are spread over fewer than ten atoms.", "run_times": ["r²SCAN and HSE06 on the channel in our DFT code, 2 runs (3 to 12 atoms): 8 to 30 s each on 16 vCPUs (AMD EPYC, Intel Xeon).", "melt, quench and vibrations of the glass with PET-MAD, 6 runs (125 atoms): 2,132 to 4,314 s each on 4 vCPUs (AMD EPYC).", "r²SCAN relaxation of the glass in our DFT code, 6 runs (125 atoms): 94 to 353 s each on 16 vCPUs (AMD EPYC, Intel Xeon).", "levels of the glass in our DFT code, once with HSE06 and twice with dielectric-dependent PBE0, 6 runs (125 atoms): 272 to 484 s each on 16 vCPUs (AMD EPYC, Intel Xeon).", "melt and quench of the film with PET-MAD, 16 runs (147 atoms): 997 to 3,388 s each on 4 vCPUs (AMD EPYC, Intel Xeon).", "relaxation of the sheet on the film with PET-MAD and D3, 16 runs (183 atoms): 475 to 765 s each on 4 vCPUs (AMD EPYC).", "r²SCAN+rVV10 relaxation of the stack in our DFT code, 16 runs (183 atoms): 52 to 253 s each on 16 vCPUs (AMD EPYC, Intel Xeon)."]}